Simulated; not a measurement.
{"molecule": "RuCpEt", "what": "How (cyclopentadienyl)(ethyl)ruthenium ionises, takes up an electron and breaks into ions, in the gas", "formula": "C7H10Ru", "ligands": {"Cp": "cyclopentadienyl", "Et": "ethyl"}, "about": "Each species is calculated as one molecule in vacuum, in its lowest form found. Molecules are chosen to fill series, and some have never been made.", "note": "RuCpEt has 1 further Ru–C contact at a bonding distance (2.30 Å) and 1 further Ru–H contact at a bonding distance (1.82 Å).", "series": ["The ions of RuCpX, in the gas", "The ions of RuCpEt(CO)ₙ, in the gas", "Ions by the loss of Cp from RuCpX, in the gas", "Ions by the loss of Cp from RuCpEt(CO)ₙ, in the gas", "Ions by the loss of X from RuCpX, in the gas", "Ions by the loss of Et from RuCpEt(CO)ₙ, in the gas"], "method": {"program": "PySCF 2.15.1, with density fitting. Our own code converges most of its orbitals, by direct minimisation, moves the atoms, and does some of its sums in a faster order.", "structures": "Relaxed in ωB97X-D3(BJ) and def2-TZVP (def2-SVP on C and H past 12 atoms), with core potentials beyond Kr, and with diffuse s and p functions for an anion. Differences of its forces gave the harmonic vibrations. Hirshfeld's charges and spins rest on spherical, spin-restricted Hartree–Fock atoms in their ground configurations, with fractional fillings.", "search": "A neutral's shapes, conformers and spins were searched with the learned potential OrbMol-v2, and then with DFT. Each ion was relaxed in its likely spins, first in def2-SVP, from the neutral's structure, from forms that the potential proposed and, with up to 8 atoms, from stretched and bent ones. It's the lowest form that any start reached, even if its bonds changed. Other isomers weren't searched for, and may lie lower.", "energies": "Differences of single points on those structures, with all electrons and scalar relativity (X2C), in x2c-TZVPPall with diffuse s, p and d functions (on H, x2c-TZVPall with a diffuse s). Each electronic state is the lowest found in ωB97X-D3(BJ), and the other methods start from it. Open shells are unrestricted, and so is a singlet where that was found to lower it. The main method is ωB97M-V, whose VV10 term is added after convergence, and B2GP-PLYP is a double hybrid. Each species has the spin that is lowest in ωB97M-V, unless all three other functionals put another lower. PBE0, and r²SCAN more so, tend to spread a hole or an extra electron too widely, which makes such ions too stable. An anion counts only if it holds its electron, in ωB97M-V and at its own structure, since the energy of one that doesn't depends on the basis.", "CCSD(T)": "On BHandHLYP's determinant of the same state, in x2c-QZVPPall with diffuse s to f functions (on H, x2c-TZVPPall with diffuse s and p). The empty orbitals are cut to the natural ones with fillings over about 10⁻⁴, and MP2 adds the rest. The valence is correlated, with the outer core of groups 1 to 12 and the filled d shell of groups 13 and 14. It isn't extrapolated to a complete basis.", "shared_terms": "Every method's value includes the same spin–orbit shift, from two-component X2C with Boettger's screening, in a split-valence basis, with 30% exact and 70% non-collinear Slater exchange, whose spin part is scaled where a transition metal's spin would otherwise change. In tests that scaling itself lowered a state by up to 0.14 eV (2% of an ionisation energy), and which states had it isn't recorded. The shift can also miss much of a degenerate level's lowering, which matters most in small radicals of heavy metals. Adiabatic values and thresholds are for 0 K, with the same unscaled zero-point energies. Vertical ones have none. An affinity is positive where the anion lies below the neutral.", "neutrals_whose_search_was_refined_in_PBE0-D3(BJ)_in_dft": ["Cp", "RuCp", "C2H5"]}, "checks_against_measurements": ["On 24 measured vertical ionisation energies of transition metals' compounds (d⁰ and d¹⁰ halides and oxides, metallocenes and two carbonyls), ωB97M-V is off by a mean of 0.22 eV (2.3%), which passes the limit of 5% that was set beforehand, as do its trends. It had no case like this one, so this counts as unchecked.", "On 23 measured adiabatic ionisation energies of transition metals' compounds (small oxides, carbonyls, Cp compounds and three monofluorides), ωB97M-V is off by a mean of 0.22 eV (2.9%), which passes the limit of 5% that was set beforehand, as do its trends. It had no case like this one, so this counts as unchecked.", "On 36 measured adiabatic electron affinities of transition metals' compounds (mostly oxides and carbonyls, with only two halides), ωB97M-V is off by a mean of 0.20 eV (9.8%), which passes the limit of 12% that was set beforehand, as do its trends. It had no case like this one, so this counts as unchecked.", "On 14 measured vertical detachment energies (two thirds of them of metal halides' closed-shell anions), ωB97M-V is off by a mean of 0.13 eV (2.7%), but that is too few to judge. It gave no value for 1 more. Its mean signed error is -2.0%, and its largest is 0.22 eV. Its differences between related molecules are 17% off, and 5 of the 5 that are clearly not zero have the right sign. The other methods' mean errors are PBE0-D3(BJ) 11.1% on 14, r²SCAN-D4 15.0% on 14, B2GP-PLYP-D3(BJ) 5.4% on 14, CCSD(T) 1.2% on 14.", "On 16 measured thresholds of dissociative ionisation (of halomethanes, three hydrides and three carbonyls), ωB97M-V is off by a mean of 0.25 eV (2.1%), which passes the limit of 3% that was set beforehand, as do its trends. It had no case like this one, so this counts as unchecked.", "Vertical affinities and the other thresholds have no check of their own."], "check_of_the_search": "120 of these molecules, of up to 25 atoms, were drawn at random and calculated again from other starts, with twice the search. Of 63 main-group ones, 59 kept their ionisation energies and adiabatic affinity within 0.05 eV (about 0.5% of an ionisation energy), and in 1 a value changed by over 0.2 eV or only one search found the ion. Of 57 with a transition metal, 54 kept their ionisation energies and adiabatic affinity within 0.05 eV (about 0.5% of an ionisation energy), and in none a value changed by over 0.2 eV or only one search found the ion.", "check_in_a_second_code": "Psi4 1.11 repeated ωB97M-V's single points for 56 small molecules drawn at random, from its own first guess and with no search for the electronic state. Of 99 adiabatic ionisation energies and affinities, 88 agree within 0.02 eV (about 0.2% of an ionisation energy, or 1% of an affinity), and 9 differ by over 0.1 eV. In 8 of those Psi4's total energies are the higher, as they would be if it stopped in a higher state. The median difference is 0.3 meV. ", "doubts": ["Some of these results are doubtful; see the notes after them."], "ionisation": {"vertical_ionisation_energy": {"eV": {"ωB97M-V": 6.81, "PBE0-D3(BJ)": 6.72, "r²SCAN-D4": 6.67, "B2GP-PLYP-D3(BJ)": 6.87, "CCSD(T)": 6.89}, "agreement": "They agree on its sign, and span 0.22 eV (3% of ωB97M-V's).", "of_which_eV": {"spin–orbit": -0.01}}, "adiabatic_ionisation_energy": {"eV": {"ωB97M-V": 6.51, "PBE0-D3(BJ)": 6.44, "r²SCAN-D4": 6.4, "B2GP-PLYP-D3(BJ)": 6.55, "CCSD(T)": 6.61}, "agreement": "They agree on its sign, and span 0.21 eV (3% of ωB97M-V's).", "of_which_eV": {"zero-point": 0.04, "spin–orbit": 0.0}}, "the_ion's_relaxation_from_the_neutral's_structure_in_ωB97M-V_eV": -0.34, "the_orbital_that_is_emptied_in_ωB97M-V": {"percent_on": {"Ru 4d": 71, "C 2p": 24}, "rms_radius_Å": 1.5, "without_that_electron_it_is_a": "doublet"}}, "attachment": {"vertical_electron_affinity": {"eV": {"ωB97M-V": 0.07, "PBE0-D3(BJ)": 0.14, "r²SCAN-D4": 0.24, "B2GP-PLYP-D3(BJ)": 0.26, "CCSD(T)": 0.21}, "agreement": "They agree on its sign, and span 0.19 eV (271% of ωB97M-V's).", "of_which_eV": {"spin–orbit": 0.0}}, "adiabatic_electron_affinity": {"eV": {"ωB97M-V": 0.42, "PBE0-D3(BJ)": 0.41, "r²SCAN-D4": 0.5, "B2GP-PLYP-D3(BJ)": 0.46, "CCSD(T)": 0.49}, "agreement": "They agree on its sign, and span 0.09 eV (21% of ωB97M-V's).", "of_which_eV": {"zero-point": 0.11, "spin–orbit": 0.0}}, "anion's_vertical_detachment_energy": {"eV": {"ωB97M-V": 0.55, "PBE0-D3(BJ)": 0.59, "r²SCAN-D4": 0.64, "B2GP-PLYP-D3(BJ)": 0.65, "CCSD(T)": 0.61}, "agreement": "They agree on its sign, and span 0.10 eV (18% of ωB97M-V's).", "of_which_eV": {"spin–orbit": -0.01}}, "the_ion's_relaxation_from_the_neutral's_structure_in_ωB97M-V_eV": -0.24, "the_extra_electron's_orbital_in_the_relaxed_anion_in_ωB97M-V": {"percent_on": {"Ru 4d": 58, "C 2p": 27, "Ru 5s": 6, "beyond the free atoms' filled and partly filled shells": 5}, "rms_radius_Å": 1.8, "without_that_electron_it_is_a": "singlet"}}, "breaking": {"a_threshold_is": "The least energy that an electron has to bring, for two parts at rest in their lowest forms. An ion can appear later than that, since no barrier or rate of breaking is calculated, and attachment happens only at the molecule's resonances, which aren't calculated either. A negative threshold means that the step gives out energy. To break a bond into neutrals or an ion pair, an electron usually has to excite the molecule first, which can take several eV more than the energy given. Only the breaks that are listed were calculated, and another, such as one within a ligand or the loss of H2 or HX, may need less.", "breaks": [{"parts": [{"species": "RuEt", "name": "ethylruthenium", "spins": {"RuEt": "quartet", "RuEt⁺": "triplet", "RuEt⁻": "triplet"}, "in_ωB97M-V_eV": {"adiabatic ionisation energy, to RuEt⁺ (rearranged)": 6.53, "adiabatic electron affinity": 0.68}, "notes": ["RuEt⁺ has 1 new Ru–C contact at a bonding distance (2.28 Å) and 1 new Ru–H contact at a bonding distance (1.75 Å).", "In the search's def2-SVP, the lowest form with the neutral's bonds is a quintet 0.7 eV higher, which may not be a minimum."]}, {"species": "Cp", "name": "cyclopentadienyl radical", "spins": {"Cp": "doublet", "Cp⁺": "triplet", "Cp⁻": "singlet"}, "in_ωB97M-V_eV": {"adiabatic ionisation energy": 8.32, "adiabatic electron affinity": 1.78}}], "thresholds": [{"bond dissociation energy at 0 K": "RuCpEt → RuEt + Cp", "eV": {"ωB97M-V": 4.22, "PBE0-D3(BJ)": 4.07, "r²SCAN-D4": 4.1, "B2GP-PLYP-D3(BJ)": 4.54, "CCSD(T)": 4.6}, "agreement": "They agree on its sign, and span 0.53 eV (13% of ωB97M-V's).", "of_which_eV": {"zero-point": -0.19, "spin–orbit": -0.03}}, {"dissociative ionisation": "e⁻ + RuCpEt → RuEt⁺ (rearranged) + Cp + 2 e⁻", "eV": {"ωB97M-V": 10.75, "PBE0-D3(BJ)": 10.77, "r²SCAN-D4": 10.86, "B2GP-PLYP-D3(BJ)": 11.26, "CCSD(T)": 11.3}, "agreement": "They agree on its sign, and span 0.55 eV (5% of ωB97M-V's).", "of_which_eV": {"zero-point": -0.2, "spin–orbit": -0.02}, "dissociation_energy_of_RuCpEt⁺_into_these_in_ωB97M-V_eV": 4.24}, {"dissociative ionisation": "e⁻ + RuCpEt → RuEt + Cp⁺ + 2 e⁻", "eV": {"ωB97M-V": 12.54, "PBE0-D3(BJ)": 12.31, "r²SCAN-D4": 12.3, "B2GP-PLYP-D3(BJ)": 12.72, "CCSD(T)": 13.0}, "agreement": "They agree on its sign, and span 0.70 eV (6% of ωB97M-V's).", "of_which_eV": {"zero-point": -0.11, "spin–orbit": -0.03}, "dissociation_energy_of_RuCpEt⁺_into_these_in_ωB97M-V_eV": 6.03}, {"dissociative attachment": "e⁻ + RuCpEt → RuEt⁻ + Cp", "eV": {"ωB97M-V": 3.54, "PBE0-D3(BJ)": 3.46, "r²SCAN-D4": 3.38, "B2GP-PLYP-D3(BJ)": 3.98, "CCSD(T)": 3.78}, "agreement": "They agree on its sign, and span 0.60 eV (17% of ωB97M-V's).", "of_which_eV": {"zero-point": -0.21, "spin–orbit": -0.03}, "dissociation_energy_of_RuCpEt⁻_into_these_in_ωB97M-V_eV": 3.96}, {"dissociative attachment": "e⁻ + RuCpEt → RuEt + Cp⁻", "eV": {"ωB97M-V": 2.44, "PBE0-D3(BJ)": 2.34, "r²SCAN-D4": 2.42, "B2GP-PLYP-D3(BJ)": 2.7, "CCSD(T)": 2.79}, "agreement": "They agree on its sign, and span 0.45 eV (18% of ωB97M-V's).", "of_which_eV": {"zero-point": -0.19, "spin–orbit": -0.03}, "dissociation_energy_of_RuCpEt⁻_into_these_in_ωB97M-V_eV": 2.86}, {"ion pair": "e⁻ + RuCpEt → RuEt⁺ (rearranged) + Cp⁻ + e⁻", "eV": {"ωB97M-V": 8.97, "PBE0-D3(BJ)": 9.03, "r²SCAN-D4": 9.17, "B2GP-PLYP-D3(BJ)": 9.42, "CCSD(T)": 9.49}, "agreement": "They agree on its sign, and span 0.52 eV (6% of ωB97M-V's).", "of_which_eV": {"zero-point": -0.2, "spin–orbit": -0.02}}]}, {"parts": [{"species": "RuCp", "name": "(cyclopentadienyl)ruthenium", "spins": {"RuCp": "doublet", "RuCp⁺": "singlet", "RuCp⁻": "quintet"}, "in_ωB97M-V_eV": {"adiabatic ionisation energy": 5.74, "adiabatic electron affinity": 0.48}}, {"species": "C2H5", "name": "ethyl radical", "spins": {"C2H5": "doublet", "C2H5⁺": "singlet", "C2H5⁻": "singlet"}, "in_ωB97M-V_eV": {"adiabatic ionisation energy": 7.99, "adiabatic electron affinity": -0.24}}], "thresholds": [{"bond dissociation energy at 0 K": "RuCpEt → RuCp + C2H5", "eV": {"ωB97M-V": 3.04, "PBE0-D3(BJ)": 3.04, "r²SCAN-D4": 3.08, "B2GP-PLYP-D3(BJ)": 3.2, "CCSD(T)": 3.3}, "agreement": "They agree on its sign, and span 0.26 eV (9% of ωB97M-V's).", "of_which_eV": {"zero-point": -0.19, "spin–orbit": -0.02}}, {"dissociative ionisation": "e⁻ + RuCpEt → RuCp⁺ + C2H5 + 2 e⁻", "eV": {"ωB97M-V": 8.78, "PBE0-D3(BJ)": 8.77, "r²SCAN-D4": 8.81, "B2GP-PLYP-D3(BJ)": 8.8, "CCSD(T)": 8.95}, "agreement": "They agree on its sign, and span 0.18 eV (2% of ωB97M-V's).", "of_which_eV": {"zero-point": -0.09, "spin–orbit": 0.0}, "dissociation_energy_of_RuCpEt⁺_into_these_in_ωB97M-V_eV": 2.27}, {"dissociative ionisation": "e⁻ + RuCpEt → RuCp + C2H5⁺ + 2 e⁻", "eV": {"ωB97M-V": 11.04, "PBE0-D3(BJ)": 11.2, "r²SCAN-D4": 11.36, "B2GP-PLYP-D3(BJ)": 11.29, "CCSD(T)": 11.39}, "agreement": "They agree on its sign, and span 0.35 eV (3% of ωB97M-V's).", "of_which_eV": {"zero-point": -0.16, "spin–orbit": -0.02}, "dissociation_energy_of_RuCpEt⁺_into_these_in_ωB97M-V_eV": 4.52}, {"dissociative attachment": "e⁻ + RuCpEt → RuCp⁻ + C2H5", "eV": {"ωB97M-V": 2.57, "PBE0-D3(BJ)": 2.49, "r²SCAN-D4": 2.38, "B2GP-PLYP-D3(BJ)": 2.81, "CCSD(T)": 2.75}, "agreement": "They agree on its sign, and span 0.43 eV (17% of ωB97M-V's).", "of_which_eV": {"zero-point": -0.21, "spin–orbit": -0.02}, "dissociation_energy_of_RuCpEt⁻_into_these_in_ωB97M-V_eV": 2.99}, {"dissociative attachment": "e⁻ + RuCpEt → RuCp + C2H5⁻", "eV": {"ωB97M-V": 3.29, "PBE0-D3(BJ)": 3.43, "r²SCAN-D4": 3.52, "B2GP-PLYP-D3(BJ)": 3.54, "CCSD(T)": 3.53}, "agreement": "They agree on its sign, and span 0.25 eV (8% of ωB97M-V's).", "of_which_eV": {"zero-point": -0.23, "spin–orbit": -0.02}, "dissociation_energy_of_RuCpEt⁻_into_these_in_ωB97M-V_eV": 3.71}, {"ion pair": "e⁻ + RuCpEt → RuCp⁺ + C2H5⁻ + e⁻", "eV": {"ωB97M-V": 9.03, "PBE0-D3(BJ)": 9.16, "r²SCAN-D4": 9.25, "B2GP-PLYP-D3(BJ)": 9.14, "CCSD(T)": 9.18}, "agreement": "They agree on its sign, and span 0.22 eV (2% of ωB97M-V's).", "of_which_eV": {"zero-point": -0.13, "spin–orbit": 0.0}}]}], "notes": ["In ωB97M-V the lowest dissociative ionisation here is e⁻ + RuCpEt → RuCp⁺ + C2H5 + 2 e⁻, at 8.78 eV. It's the lowest in the other methods too.", "In ωB97M-V the lowest dissociative attachment here is e⁻ + RuCpEt → RuEt + Cp⁻, at 2.44 eV. Another is lower in r²SCAN-D4 and CCSD(T)."]}, "structures": [{"species": "RuCpEt", "spin": "singlet", "spins_relaxed": ["singlet", "triplet", "quintet"], "starts_relaxed": {"by the learned potential": 46, "by DFT": 4}, "in_ωB97X-D3(BJ)": {"parts": [{"part": "Ru", "count": 1, "Hirshfeld_charge_e": 0.29}, {"part": "Cp", "count": 1, "distances_Å": {"Ru–C": [2.084, 2.114, 2.136, 2.148, 2.22]}, "Hirshfeld_charge_e": -0.15}, {"part": "Et", "count": 1, "distances_Å": {"Ru–C": 2.048}, "Hirshfeld_charge_e": -0.14}], "angles_degrees": {"C–Ru–Cp": [140]}, "zero_point_energy_eV": 4.056, "atoms_Å": "Ru 0.000 0.000 0.000; C 0.171 2.079 -0.343; C -0.866 1.493 -1.168; C -1.878 0.974 -0.294; C -1.428 1.216 1.048; C -0.206 1.957 1.028; H 1.072 2.567 -0.716; H -0.886 1.486 -2.258; H -2.812 0.496 -0.584; H -1.951 0.894 1.950; H 0.345 2.323 1.893; C 1.655 -1.286 -0.949; C 0.221 -1.638 -1.209; H 2.219 -0.895 -1.806; H 1.768 -0.383 -0.158; H 2.247 -2.053 -0.428; H -0.093 -2.570 -0.710; H -0.116 -1.613 -2.253"}}, {"species": "RuCpEt⁺", "spin": "doublet", "⟨S²⟩_in_ωB97M-V": 0.76, "spins_relaxed": ["doublet", "quartet"], "starts_relaxed": {"by the learned potential": 32, "by DFT": 3}, "in_ωB97X-D3(BJ)": {"parts": [{"part": "Ru", "count": 1, "Hirshfeld_charge_e": 0.53, "Hirshfeld_spin": 0.79}, {"part": "Cp", "count": 1, "distances_Å": {"Ru–C": [2.091, 2.145, 2.193, 2.196, 2.289]}, "Hirshfeld_charge_e": 0.32, "Hirshfeld_spin": 0.11}, {"part": "Et", "count": 1, "distances_Å": {"Ru–C": 2.024}, "Hirshfeld_charge_e": 0.15, "Hirshfeld_spin": 0.1}], "angles_degrees": {"C–Ru–Cp": [127]}, "zero_point_energy_eV": 4.092, "atoms_Å": "Ru 0.000 0.000 0.000; C -0.112 2.126 -0.527; C -0.944 1.276 -1.361; C -1.959 0.694 -0.530; C -1.700 1.131 0.807; C -0.610 2.059 0.792; H 0.731 2.726 -0.870; H -0.850 1.163 -2.442; H -2.771 0.042 -0.853; H -2.265 0.837 1.693; H -0.181 2.551 1.666; C 1.453 -1.244 -1.277; C 0.022 -1.629 -1.202; H 1.811 -0.938 -2.269; H 1.666 -0.216 -0.689; H 2.159 -1.928 -0.788; H -0.211 -2.504 -0.571; H -0.562 -1.622 -2.128"}}, {"species": "RuCpEt⁻", "spin": "doublet", "⟨S²⟩_in_ωB97M-V": 0.75, "spins_relaxed": ["doublet", "quartet"], "electronic_energies_of_other_low_spins_over_this_one_eV": {"quartet": {"ωB97M-V": 0.53, "PBE0-D3(BJ)": 0.56, "r²SCAN-D4": 0.63, "B2GP-PLYP-D3(BJ)": 0.81}}, "starts_relaxed": {"by the learned potential": 32, "by DFT": 3}, "in_ωB97X-D3(BJ)": {"parts": [{"part": "Ru", "count": 1, "Hirshfeld_charge_e": 0.1, "Hirshfeld_spin": 0.79}, {"part": "Cp", "count": 1, "distances_Å": {"Ru–C": [2.166, 2.168, 2.223, 2.235, 2.262]}, "Hirshfeld_charge_e": -0.68, "Hirshfeld_spin": 0.12}, {"part": "Et", "count": 1, "distances_Å": {"Ru–C": 2.095}, "Hirshfeld_charge_e": -0.42, "Hirshfeld_spin": 0.09}], "angles_degrees": {"C–Ru–Cp": [146]}, "zero_point_energy_eV": 3.943, "atoms_Å": "Ru 0.000 0.000 0.000; C -1.922 1.124 0.397; C -1.467 0.395 1.543; C -0.189 0.925 1.952; C 0.166 1.966 1.024; C -0.883 2.052 0.051; H -2.873 0.992 -0.121; H -2.022 -0.389 2.062; H 0.371 0.636 2.843; H 1.053 2.599 1.067; H -0.912 2.753 -0.785; C 0.446 -1.443 -1.692; C 0.220 -2.054 -0.345; H -0.314 -1.665 -2.458; H 0.440 -0.210 -1.694; H 1.448 -1.607 -2.126; H 1.105 -2.558 0.081; H -0.671 -2.698 -0.259"}}], "notes_on_the_results": {"doubts": ["ωB97M-V is 0.55 eV from CCSD(T) for e⁻ + RuCpEt → RuEt⁺ (rearranged) + Cp + 2 e⁻ (and over 0.35 eV for 5 more thresholds), so the main value is unsure.", "CCSD(T) is unsure, since its triples move it by 0.86 eV for e⁻ + RuCpEt → RuEt + Cp⁺ + 2 e⁻ (and over 0.6 eV for 5 more thresholds).", "One start of RuEt rearranged or fell apart, and ended 0.5 eV lower in the search's def2-SVP. The values are for the intact form.", "In ωB97M-V, RuEt⁻ is a mixture of spins (⟨S²⟩ is 2.23, against 2.00 for a pure triplet), and no energy is corrected for that.", "The methods disagree on the spin of RuCp⁻: the triplet is lower in B2GP-PLYP-D3(BJ), by up to 0.09 eV. The relaxed RuCp⁻ is taken as the quintet in every method.", "The methods disagree on the spin of RuCp⁻: in CCSD(T) the triplet, at the neutral's structure, is 0.06 eV below the relaxed quintet that is given, in electronic energy."]}, "run_times": ["search over shapes, conformers and spins, with the learned potential OrbMol-v2, 2 runs (8 to 18 atoms): 22 to 160 s each on 4 vCPUs (AMD EPYC, Intel Xeon).", "ωB97X-D3(BJ) relaxations of a neutral species, with its vibrations, and its single points in four functionals and with spin–orbit coupling, and its ions at that structure, its Hartree–Fock orbitals and its dipole in small fields, in PySCF, 2 runs (11 to 18 atoms): 1,467 to 2,284 s each on 8 vCPUs (AMD EPYC).", "CCSD(T) in a quadruple-zeta basis, in PySCF, 6 runs (18 atoms): 1,392 to 12,343 s each on 32 vCPUs (AMD EPYC).", "search over the ions' shapes, conformers and spins, with the learned potential OrbMol-v2, 5 runs (7 to 18 atoms): 28 to 165 s each on 4 vCPUs (AMD EPYC).", "ωB97X-D3(BJ) relaxations of a cation, with its vibrations, and its single points in four functionals and with spin–orbit coupling, in PySCF, 2 runs (11 to 18 atoms): 508 to 1,568 s each on 8 vCPUs (AMD EPYC, Intel Xeon).", "ωB97X-D3(BJ) relaxations of an anion, with its vibrations, and its single points in four functionals and with spin–orbit coupling, in PySCF, 2 runs (11 to 18 atoms): 1,809 to 1,922 s each on 8 vCPUs (AMD EPYC, Intel Xeon).", "ωB97X-D3(BJ) relaxations of a neutral species, with its vibrations, and its single points in four functionals and with spin–orbit coupling, and its ions at that structure, its Hartree–Fock orbitals and its dipole in small fields, in PySCF, 3 runs (7 to 10 atoms): 108 to 1,005 s each on 4 vCPUs (AMD EPYC, Intel Xeon).", "CCSD(T) in a quadruple-zeta basis, in PySCF, 9 runs (8 to 10 atoms): 145 to 674 s each on 8 vCPUs (AMD EPYC, Intel Xeon).", "ωB97X-D3(BJ) relaxations of a cation, with its vibrations, and its single points in four functionals and with spin–orbit coupling, in PySCF, 3 runs (7 to 10 atoms): 83 to 673 s each on 4 vCPUs (AMD EPYC).", "ωB97X-D3(BJ) relaxations of an anion, with its vibrations, and its single points in four functionals and with spin–orbit coupling, in PySCF, 3 runs (7 to 10 atoms): 101 to 1,152 s each on 4 vCPUs (AMD EPYC, Intel Xeon).", "CCSD(T) in a quadruple-zeta basis, in PySCF, 6 runs (11 atoms): 321 to 4,372 s each on 16 vCPUs (AMD EPYC).", "CCSD(T) in a quadruple-zeta basis, in PySCF, 3 runs (7 atoms): 15 to 39 s each on 4 vCPUs (AMD EPYC)."]}